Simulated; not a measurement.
{"formula": "YCo2RhSi2", "space_group": "Imma", "property": "electric field gradients and quadrupole couplings", "method": {"name": "r²SCAN", "program": "dft", "known_error": "In our tests on 74 crystals, 83 quadrupole couplings of various elements lay typically 10% from the measured ones, and within 25% four times in five, though small ones can be far off."}, "notes": ["The gradients are for atoms at rest. Vzz is the tensor's principal value of largest size. A coupling is the size of eQVzz/h, for the isotope's tabulated quadrupole moment Q (Stone, IAEA, INDC(NDS)-0833, 2021).", "The remaining notes are on the crystal's structure and ground state.", "r²SCAN puts the magnetic metals Cr, Fe and Co too low in energy beside many of their compounds, so one that has been made can seem unstable, most of all where that element is among its competing phases."], "caution": "Some of these results are doubtful; see the notes after them.", "structure": {"cell": {"a": 6.854, "b": 9.418, "c": 5.237}, "sites": [["Y", "4e", 0, 0.25, 0.7184], ["Co", "8f", 0.2799, 0, 0], ["Rh", "4c", 0.25, 0.25, 0.25], ["Si", "8h", 0, 0.0687, 0.2022]], "relaxed_in": "r²SCAN", "starting_structure": "a calculated one, made by putting other elements into a structure from the Materials Project or the Crystallography Open Database and relaxing it with the learned potential PET-OMat"}, "values": {"sites": {"Y": {"Vzz_1e21_V_per_m2": 5.35, "asymmetry": 0.07}, "Co": {"Vzz_1e21_V_per_m2": 2.3, "asymmetry": 0.17, "Vzz_axis": "at 42° to its shortest bond (to Si)", "isotope": "59Co", "quadrupole_coupling_size_MHz": 23.4, "highest_NQR_line_MHz": 4.99}, "Rh": {"Vzz_1e21_V_per_m2": 5.7, "asymmetry": 0.42}, "Si": {"Vzz_1e21_V_per_m2": -3.12, "asymmetry": 0.66}}}, "ground_state": {"method": "r²SCAN", "program": "dft", "energy_above_hull_meV_per_atom": 19, "magnetic_order": "none"}, "notes_on_the_results": {"notes": ["By Löwdin's projections, Co's d orbitals hold 8.03 electrons, and dxy + dx²−y² − (dxz + dyz)/2 − dz² is +0.17, with z along the axis of Vzz. These counts move charge from anions to cations, so they compare only between sites with like neighbours, and to about 0.03 electron. A positive imbalance makes Vzz more positive, but uneven p orbitals, which aren't counted, often outweigh it.", "At Y, Rh and Si, a coarser mesh of k-points may change the gradient by up to a quarter, or by 0.04 × 10²¹ V/m² where it is small."]}, "run_times": {"this_property": ["r²SCAN single point with electric field gradients, 2 runs (12 atoms): 10 s (576 k-points) and 15 s (1,152 k-points) on 16 vCPUs (AMD EPYC).", "r²SCAN single point (12 atoms, 576 k-points): 14 s on 16 vCPUs (AMD EPYC).", "Together these used 10 vCPU-minutes."]}}